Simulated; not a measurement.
{"formula": "Cs2KNpCl6", "space_group": "R-3m", "property": "effective masses", "method": {"name": "r²SCAN+rVV10 without spin–orbit coupling or phonons, as the bare bands' conductivity masses, averaged over each edge's carriers at 300 K", "program": "The DFT code and BoltzTraP2 26.3.1"}, "notes": ["A carrier's mass is the harmonic mean over directions.", "The distance to the next band is the least at one k-point, among the states within 0.1 eV of the edge.", "A density-of-states mass is that of one band with both spins which would hold as many carriers.", "The moments are held in their order, which a real crystal may have lost at 300 K. Another order, even of nearly the same energy, can halve or double a heavy mass.", "Values are capped at 50 mₑ. A heavier mass is only rough, and the interpolation's noise can make it far too light.", "In reality an actinide's 5f bands are much changed by spin–orbit coupling and by correlation, which are left out, so the figures for any edge that is made of them are only a rough guide.", "Coordinates of k are in the reciprocal axes of the conventional cell.", "The remaining notes are on the crystal's structure and ground state.", "A partly filled 5f shell has several states in r²SCAN, and a calculation can end in one that is up to 0.1 eV per atom above the lowest, with another gap and another ranking of the magnetic orders.", "The ground state's moments on neptunium are the spins alone, without the orbital moments that spin–orbit coupling brings. The real moments on neptunium, and their order, may be quite different, or they may vanish.", "r²SCAN puts the filled 5f levels of neptunium too high and the empty ones too low, so the real gap may be much wider than r²SCAN's, as it was by 1.5 to 2 eV in our tests of three dioxides.", "r²SCAN+rVV10 can choose the wrong magnetic order, or give one to a crystal that really has none."], "caution": "Some of these results are doubtful; see the notes after them.", "values": {"electron_mass_mₑ": "over 50", "electron_masses_by_direction_mₑ": {"in the ab plane": "over 50", "along c": "over 50"}, "electron_density_of_states_mass_mₑ": 19, "effective_density_of_conduction_states_at_300_K_per_cm3": 2.1e+21, "conduction_bottom_at": "zone-boundary point k = (0, 0, 1.5)", "distance_to_the_next_conduction_band_of_its_spin_eV": 0.13, "distance_to_the_conduction_bottom_of_the_other_spin_eV": 0.74, "hole_mass_mₑ": "over 50", "hole_masses_by_direction_mₑ": {"in the ab plane": "over 50", "along c": 29}, "hole_density_of_states_mass_mₑ": 11, "effective_density_of_valence_states_at_300_K_per_cm3": 9.4e+20, "valence_top_at": "Γ", "distance_to_the_next_valence_band_of_its_spin_eV": 0.13, "distance_to_the_valence_top_of_the_other_spin_eV": "over 3"}, "structure": {"cell": {"a": 7.962, "c": 19.593}, "sites": [["Cs", "6c", 0, 0, 0.2565], ["K", "3a", 0, 0, 0], ["Np", "3b", 0, 0, 0.5], ["Cl", "18h", 0.158, 0.842, 0.5825]], "relaxed_in": "r²SCAN+rVV10", "starting_structure": "a calculated one from the Open Quantum Materials Database"}, "ground_state": {"method": "r²SCAN+rVV10", "program": "dft", "energy_above_hull_meV_per_atom": 38, "magnetic_order": "ferromagnetic", "kind_of_order_is_decided_in_this_method": false}, "notes_on_the_results": {"notes": ["The conduction band comes within 0.02 eV of its bottom at Γ too.", "Electrons, whose edge lies at the zone-boundary point k = (0, 0, 1.5): 580 mₑ in the ab plane and 2200 along c, with a harmonic mean of 770. Their band comes within 0.02 eV of that edge at Γ, where the gap counts as direct. Their density-of-states mass, that of one band with both spins which would hold as many carriers as all their valleys do, is 18.9 mₑ. At the edge's own wavevector, the next band of its spin lies 0.20 eV higher. Among the states within 0.1 eV of the edge, that vertical distance falls to about 0.13 eV. The other spin's edge lies about 0.74 eV higher.", "Holes, whose edge lies at Γ: 95 mₑ in the ab plane and 29.4 along c, with a harmonic mean of 55. Their density-of-states mass, that of one band with both spins which would hold as many carriers as all their valleys do, is 11.2 mₑ. At the edge's own wavevector, the next band of its spin lies 0.17 eV lower. Among the states within 0.1 eV of the edge, that vertical distance falls to about 0.13 eV. The other spin's edge lies about 3.18 eV lower.", "The gap of these bands, 1.85 eV, is well under HSE06's, 3.67, so their edges may be other states than the real ones, or have other shapes.", "The remaining notes are on the crystal's structure and ground state.", "The magnetic order is undecided, since the lowest states are too close to rank with confidence. The spins lie 8.0 Å or more apart and hardly couple, so they would be paramagnetic at all but the lowest temperatures."], "on_the_method": {"known_error": "We have no test on magnets or on bands as narrow as its electrons' and holes', whose masses depend strongly on the functional, and whose real carriers often hop as small polarons."}}, "run_times": {"this_property": ["r²SCAN+rVV10 single point with band energies, 5 runs (10 atoms, 128 k-points, spin-polarised): from 26 s (bands at 28 k-points) to 1.7 min (bands at 320 k-points) on 16 vCPUs (Intel Xeon), summing to 4.7 min.", "BoltzTraP2, band interpolation and Boltzmann transport (10 atoms, 7 bands, 31 irreducible k-points): 5 s on 4 vCPUs (AMD EPYC).", "Together these used 76 vCPU-minutes."]}}